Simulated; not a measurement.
{"formula": "NiCu2P", "space_group": "R3m", "property": "relaxed structure and formation energy", "method": {"name": "r²SCAN", "program": "dft", "known_error": "On compounds other than oxides and halides in our tests, it missed measured formation enthalpies by 0.06 eV per atom and volumes by 1.6% on average. Its competing phases and elements may have used any of our builds. Put on one zero, their energies agreed within 0.13 meV per atom in nine of ten, but about one magnetic run in fifty ended in another state."}, "notes": ["A learned potential took the relaxation's first steps, and DFT finished it. No distortion of lower symmetry was looked for, except any that an order of spins or orbitals brings, so the crystal may be unstable against one.", "The hull is built from a list of measured and predicted phases of these elements, in the same method. Most of those were relaxed by a learned potential and then loosely by DFT, which in a few left the potential's cell as it was.", "In our tests the cohesive energies of 22 transition metals missed by 0.4 eV per atom on average, and a compound carries its elements' errors in proportion.", "The states at the Fermi level are averaged over about 0.1 eV.", "A label such as Cu1 counts that element's sites, in the structure's order.", "The formation energy is relative to ferromagnetic fcc Ni, fcc Cu and black P (measured enthalpies usually start from red P or else from white P, which lies higher).", "Our list of phases has no other structure of this formula, so none was compared."], "structure": {"cell": {"a": 3.795, "c": 11.585}, "sites": [["Ni", "3a", 0, 0, 0], ["Cu", "3a", 0, 0, 0.2197], ["Cu", "3a", 0, 0, 0.4465], ["P", "3a", 0, 0, 0.6518]], "relaxed_in": "r²SCAN", "before_relaxation": {"source": "a calculated one from the Alexandria database", "space_group": "R3m", "cell": {"a": 3.826, "c": 11.688}, "sites": [["Ni", "3a", 0, 0, 0], ["Cu", "3a", 0, 0, 0.221], ["Cu", "3a", 0, 0, 0.4484], ["P", "3a", 0, 0, 0.6543]]}}, "values": {"formation_energy_eV_per_atom": -0.139, "energy_above_hull_meV_per_atom": 106, "cohesive_energy_eV_per_atom": 4.1, "band_gap_eV": 0.0, "states_at_fermi_level_per_eV_per_atom": 0.42, "unenhanced_sommerfeld_coefficient_mJ_per_K2_per_mol_of_atoms": 0.99, "density_g_per_cm3": 7.47, "volume_Å3_per_atom": 12.04, "magnetic_order": "none", "dimensions_of_bonding": 3, "is_polar": true, "nearest_neighbours_Å": {"Ni–P": 2.2, "Cu–P": 2.38}, "neighbours": {"Ni": "3 P at 2.20 Å and 7 Cu (4 at 2.55 and 3 at 2.56 Å) [NiP₃ trigonal plane]", "Cu1": "3 P at 2.47 Å, 4 Cu (3 at 2.52 and 1 at 2.63 Å) and 4 Ni (1 at 2.55 and 3 at 2.56 Å)", "Cu2": "4 P (1 at 2.38 and 3 at 2.65 Å), 4 Cu (3 at 2.52 and 1 at 2.63 Å) and 3 Ni at 2.55 Å", "P": "3 Ni at 2.20 Å and 7 Cu (1 at 2.38, 3 at 2.47 and 3 at 2.65 Å)"}, "shortest_distances_of_other_pairs_Å": {"Ni–Ni": 3.8}, "lowest_mixture_of_other_formulas": [{"formula": "Ni5P4", "space_group": "P6_3mc", "share_of_atoms": 0.45, "formation_energy_eV_per_atom": -0.504, "structure_is_from": "the Materials Project"}, {"formula": "Cu", "share_of_atoms": 0.4}, {"formula": "Cu2P", "space_group": "Fm-3m", "share_of_atoms": 0.15, "formation_energy_eV_per_atom": -0.123, "structure_is_from": "Alexandria"}], "energy_above_that_mixture_meV_per_atom": 106}, "notes_on_the_results": {"notes": ["Through its 3 P, Ni shares edges with 6 Cu, and corners with 6 Ni (Ni–P–Ni 119°) and 9 Cu. Through its 3 P, Cu1 shares a face with 1 Cu, edges with 3 Ni, and corners with 3 Ni and 15 Cu (Cu–P–Cu 62 to 129°). Through its 4 P, Cu2 shares a face with 1 Cu, edges with 3 Ni, and corners with 6 Ni and 21 Cu (Cu–P–Cu 62 to 129°).", "No lower state came from starting with parallel or opposed spins."]}, "run_times": {"relaxation_and_ground_state": ["The learned potential PET-OMat, first guess at the structure, which DFT may not use (4 atoms): 13 s on 4 vCPUs (AMD EPYC).", "r²SCAN single point, 10 runs: from 6 s (4 atoms, 700 k-points, light settings) to 29 s (8 atoms, 392 k-points, spin-polarised, light settings) on 4 vCPUs (Intel Xeon), summing to 2.1 min.", "r²SCAN relaxation (4 atoms, 800 k-points, 8 steps): 20 s on 4 vCPUs (Intel Xeon).", "r²SCAN relaxation (4 atoms, 5,488 k-points, 4 steps): 8 s on 16 vCPUs (AMD EPYC).", "r²SCAN single point with band energies (4 atoms, 1,024 k-points, bands at 505 k-points): 10 s on 4 vCPUs (AMD EPYC).", "Together these used 14 vCPU-minutes."]}}